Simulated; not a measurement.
{"formula": "Tl2CdZnBr6", "space_group": "P1", "property": "relaxed structure and formation energy", "method": {"name": "r²SCAN+rVV10", "program": "our DFT code"}, "notes": ["The values with spin–orbit coupling rest on a further run, with no atom moved. All the others leave it out. In our tests on six compounds, our DFT code and VASP differed by 0.01 eV per atom on average in the coupling's effect on the formation energy.", "The hull is built from a list of measured and predicted phases of these elements, in the same method. Most of those were relaxed by a learned potential and then loosely by DFT, which in a few left the potential's cell as it was.", "Without spin–orbit coupling, which lowers free atoms of Tl, Pb, Bi and Po, the cohesive energy is too high.", "A label such as Tl1 counts that element's sites, in the structure's order.", "Our list of phases has no other structure of this formula, so none was compared.", "Without spin–orbit coupling, the gap in r²SCAN+rVV10 of a halide of Tl or Pb is typically about 10% too narrow."], "caution": "Some of these results are doubtful; see the notes after them.", "structure": {"cell": {"a": 6.703, "b": 7.342, "c": 7.575, "alpha": 66.38, "beta": 83.62, "gamma": 68.38}, "sites": [["Tl", "1a", 0, 0, 0], ["Tl", "1a", 0.6442, -0.1163, 0.6369], ["Cd", "1a", 0.7435, 0.497, 0.2941], ["Zn", "1a", 0.2176, 0.5962, 0.6491], ["Br", "1a", 0.145, 0.9679, 0.5505], ["Br", "1a", 0.056, 0.4544, 0.9406], ["Br", "1a", 0.0946, 0.5451, 0.3843], ["Br", "1a", 0.5207, 0.883, 0.0681], ["Br", "1a", 0.604, 0.4092, 0.6638], ["Br", "1a", 0.628, 0.2435, 0.2145]], "relaxed_in": "r²SCAN+rVV10", "before_relaxation": {"source": "a calculated one from the Alexandria database", "space_group": "P1", "cell": {"a": 6.846, "b": 7.83, "c": 7.97, "alpha": 75.05, "beta": 88.34, "gamma": 69.25}, "sites": [["Tl", "1a", 0, 0, 0], ["Tl", "1a", 0.4871, 0.0612, 0.4897], ["Cd", "1a", 0.6864, 0.5413, 0.3193], ["Zn", "1a", 0.1691, 0.5814, 0.6314], ["Br", "1a", 0.0261, 0.9201, 0.5954], ["Br", "1a", 0.0792, 0.3975, 0.8859], ["Br", "1a", 0.088, 0.5146, 0.3558], ["Br", "1a", 0.4882, 0.8951, 0.1524], ["Br", "1a", 0.5606, 0.467, 0.6431], ["Br", "1a", 0.6388, 0.3014, 0.1696]]}}, "values": {"formation_energy_eV_per_atom": -0.96, "energy_above_hull_meV_per_atom": 58, "cohesive_energy_eV_per_atom": 2.62, "band_gap_eV": 3.31, "gap_is_direct": false, "least_direct_gap_eV": 3.46, "density_g_per_cm3": 5.58, "volume_Å3_per_atom": 31.72, "magnetic_order": "none", "formation_energy_with_spin_orbit_eV_per_atom": -0.922, "band_gap_with_spin_orbit_eV": 3.22, "least_direct_gap_with_spin_orbit_eV": 3.35, "dimensions_of_bonding": 3, "is_polar": true, "nearest_neighbours_Å": {"Zn–Br": 2.36, "Cd–Br": 2.55, "Tl–Br": 3.19}, "neighbours": {"Tl1": "7 Br at 3.19 to 3.55 Å [1 more Br at 4.08 Å]", "Tl2": "7 Br at 3.21 to 3.85 Å and 1 Zn at 3.63 Å [1 more Br at 3.99 Å]", "Cd": "5 Br (4 at 2.55 to 2.75 and 1 at 3.26 Å) [distorted CdBr₅ square pyramid; 1 more Br at 3.68 Å]", "Zn": "4 Br at 2.36 to 2.46 Å [ZnBr₄ tetrahedron, angles 102 to 113°]", "Br1": "1 Zn at 2.39 Å and 3 Tl (1 at 3.26, 1 at 3.51 and 1 at 3.58 Å)", "Br2": "1 Zn at 2.36 Å, 1 Cd at 3.26 Å and 2 Tl at 3.34 and 3.47 Å", "Br3": "1 Zn at 2.46 Å, 1 Cd at 2.70 Å (Zn–Br–Cd 137°) and 1 Tl at 3.33 Å", "Br4": "1 Cd at 2.60 Å and 3 Tl (1 at 3.28, 1 at 3.32 and 1 at 3.55 Å)", "Br5": "1 Zn at 2.43 Å, 1 Cd at 2.75 Å (Zn–Br–Cd 109°) and 3 Tl (1 at 3.47, 1 at 3.52 and 1 at 3.85 Å)", "Br6": "1 Cd at 2.55 Å and 2 Tl at 3.19 and 3.21 Å"}, "lowest_mixture_of_other_formulas": [{"formula": "TlCdBr3", "space_group": "Pnma", "share_of_atoms": 0.5, "formation_energy_eV_per_atom": -1.033, "structure_is_from": "the Materials Project"}, {"formula": "Tl2ZnBr4", "space_group": "P2_1/m", "share_of_atoms": 0.35, "formation_energy_eV_per_atom": -0.998, "structure_is_by_analogy": true}, {"formula": "ZnBr2", "space_group": "I4_1/acd", "share_of_atoms": 0.15, "formation_energy_eV_per_atom": -1.011, "structure_is_from": "the Materials Project"}], "energy_above_that_mixture_meV_per_atom": 58}, "notes_on_the_results": {"notes": ["DFT reaches this structure both by itself and after a learned potential has taken the relaxation's first steps. No distortion of lower symmetry was looked for, except any that an order of spins or orbitals brings, so the crystal may be unstable against one.", "The crystal's relaxation moved far from the starting structure.", "Through its 7 Br, Tl1 shares a face with 1 Tl, edges with 2 Tl and 2 Cd, and corners with 3 Tl, 2 Cd and 4 Zn. Through its 7 Br, Tl2 shares a face with 1 Tl, edges with 2 Tl, 2 Cd and 2 Zn, and corners with 5 Tl, 1 Cd and 1 Zn. Through its 5 Br, Cd shares edges with 4 Tl, and corners with 3 Tl and 3 Zn. Through its 4 Br, Zn shares edges with 2 Tl, and corners with 5 Tl and 3 Cd.", "The formation energy is relative to hcp Tl, hcp Cd, hcp Zn and solid Br₂.", "No moments survive from a start with parallel spins.", "The band gap is indirect, from a point near k = (−0.33, 0.17, 0.17) to a point near k = (0.05, −0.03, 0.04). The least direct gap lies at a point near k = (0.17, −0.08, 0.06). Here k is in the reciprocal axes of the conventional cell."], "on_the_method": {"known_error": "On compounds with a large volume per atom in our tests, it missed measured formation enthalpies by 0.06 eV per atom and volumes by 1.7% on average. Its competing phases and elements may have used any of our builds. Put on one zero, their energies agreed within 0.13 meV per atom in nine of ten, but about one magnetic run in fifty ended in another state."}}, "run_times": {"relaxation_and_ground_state": ["The learned potential PET-MAD, first guess at the structure, which DFT may not use (10 atoms): 14 s on 4 vCPUs (Intel Xeon).", "Our DFT code, r²SCAN+rVV10 single point, 2 runs (10 atoms, 36 k-points, spin-polarised): 12 to 13 s each on 16 vCPUs (Intel Xeon).", "Our DFT code, r²SCAN+rVV10 single point (10 atoms, 3×3×3 k-mesh): 19 s on 4 vCPUs (Intel Xeon).", "Our DFT code, r²SCAN+rVV10 relaxation, 5 runs (10 atoms): from 6 s (36 k-points, 2 steps) to 17 s (18 k-points, 9 steps) on 16 vCPUs, summing to 56 s.", "Our DFT code, r²SCAN+rVV10 single point with band energies, 3 runs (10 atoms, 36 k-points): from 10 s (bands at 30 k-points) to 14 s (bands at 38 k-points) on 16 vCPUs (Intel Xeon), summing to 38 s.", "Our DFT code, r²SCAN+rVV10 single point with band energies (10 atoms, 36 k-points, bands at 15 k-points): 28 s on 4 vCPUs (Intel Xeon).", "Our DFT code, r²SCAN+rVV10+SOC single point with band energies (10 atoms, 3×3×3 k-mesh, bands at 16 k-points): 16 s on 16 vCPUs (Intel Xeon).", "Together these used 40 vCPU-minutes."]}}